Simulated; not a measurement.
{"formula": "La2Sc3Rh2", "space_group": "C2/m", "property": "plasma frequency and Fermi velocity", "method": {"name": "r²SCAN", "program": "The DFT code and BoltzTraP2 26.3.1", "known_error": "In our tests on 28 metals, its plasma frequencies missed the measured ones by 13% in the median and were mostly too high, most of all in the magnets Fe and FeSn, at 1.7 and 2.6 times the measured."}, "notes": ["BoltzTraP2 interpolated the bands from 2378 irreducible k-points. The sums over the Fermi surface are at 300 K, without spin–orbit coupling. The plasma frequency is Drude's, unscreened. All electrons are taken to have one mean free path λ, which isn't calculated. Correlations that make electrons heavier are left out.", "These are the figures of the magnetic order that is given, and can change much with that order."], "caution": "The crystal's structure or ground state is in some doubt; see the notes after the results.", "values": {"plasma_frequency_eV": 2.57, "rms_fermi_velocity_1e5_m_per_s": 2.56, "resistivity_times_mean_free_path_1e-16_ohm_m2": 20.4, "lowest_plasma_frequency_eV": 2.45, "highest_plasma_frequency_eV": 2.7, "resistivity_times_mean_free_path_along_best_axis_1e-16_ohm_m2": 19.0, "resistivity_times_mean_free_path_along_worst_axis_1e-16_ohm_m2": 22.1, "spin_polarisation_of_current_percent": 21}, "structure": {"cell": {"a": 12.036, "b": 3.715, "c": 8.702, "beta": 118.33}, "sites": [["La", "4i", 0.3434, 0, 0.2067], ["Sc", "2a", 0, 0, 0], ["Sc", "4i", 0.1255, 0, 0.4267], ["Rh", "4i", 0.3351, 0, 0.7574]], "relaxed_in": "r²SCAN", "starting_structure": "a calculated one from the Alexandria database"}, "ground_state": {"method": "r²SCAN", "program": "dft", "energy_above_hull_meV_per_atom": 68, "magnetic_order": "ferromagnetic", "kind_of_order_is_decided_in_this_method": false}, "notes_on_the_results": {"notes": ["The plasma frequency is 2.70 eV along b, 2.57 at 12° from the normal to the bc plane and 2.45 at 12° from c, with a root mean square of 2.57.", "The resistivity times λ is 19.0 × 10⁻¹⁶ Ω m² along b, 20.2 at 11° from the normal to the bc plane and 22.1 at 11° from c, with a harmonic mean of 20.4.", "The mean plasma frequency is 2.00 eV for the majority spin and 1.61 eV for the minority spin, which add in squares. In these sums the two spins have 0.53 and 0.42 states per eV and atom, with root-mean-square velocities of 2.67 and 2.41 × 10⁵ m/s. With one relaxation time, the current's spin polarisation is 21%, in favour of the majority spin.", "The remaining notes are on the crystal's structure and ground state.", "The magnetic order is undecided, since the lowest states are too close to rank with confidence. DFT often gives a metal weak moments that the real one lacks, so this one's may not be real."]}, "run_times": {"this_property": ["r²SCAN single point with band energies, 9 runs (7 atoms, 525 k-points, spin-polarised): from 57 s (bands at 793 k-points) to 75 s (bands at 320 k-points) on 16 vCPUs (AMD EPYC), summing to 9.8 min.", "BoltzTraP2, band interpolation and Boltzmann transport, 4 runs (7 atoms, 15 bands): from 4 s (314 irreducible k-points) to 25 s (2,378 irreducible k-points) on 4 vCPUs, summing to 45 s.", "Together these used 2.7 vCPU-hours."]}}